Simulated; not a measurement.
{"material": "amorphous ZrO₂", "defect": "Ir in place of Zr", "method": "These results are calculated by density functional theory, in the hybrid HSE06 unless a key names another functional. The film is modelled by 6 periodic cells, with no surface, which were chosen from 12 for a low energy and a wide gap. First the learned potential PET-MAD-S 1.6 quenched them from the melt at about 70 K/ps, with springs to keep hot anions from pairing. r²SCAN then aged each by keeping whichever of over 100 local disturbances lowered it, and r²SCAN+rVV10 relaxed it to zero stress. Plain r²SCAN then relaxed its atoms once more. Each site is a random Zr atom of a cell. The film only relaxes about the defect, and isn't melted or annealed with it, so an impurity that was there during growth may be bonded otherwise. Our plane-wave PAW DFT code relaxed each charge at fixed volume and spin, first in r²SCAN (500 eV) from distorted starts and from the neighbouring charges' structures, and then in HSE06 (450 eV) from the best of those, at Γ. Spin–orbit coupling and zero-point motion are left out. Charged cells have Kumagai and Oba's correction, and vertical levels that of Gake et al., both in our own code, with the film's dielectric constants from perturbation theory in r²SCAN, at Γ in one to three of its cells.", "known_error": "In our tests, mostly on vacancies, H and main-group guests in oxides and nitrides, a site's thermodynamic level in HSE06 moved by 0.05 eV in VASP at the same structures (root mean square), by 0.2 in a cell four times as large, and by 0.2 with 60% more starts, which moved a mean of six sites by 0.1. Most hardly moved, and a few by 1 eV or more. Those starts moved HSE06's vertical levels by 0.4 eV, and formation energies in both HSE06 and r²SCAN by 0.2, apart from two sites in Si₃N₄. Where we compared them, HSE06's gaps of such cells lay from about 1.5 eV under measured ones (SiO₂ and AlN) to about 1 over (Nb₂O₅), so whether a level near an edge is in a real film's gap isn't settled.", "check_against_measurements": "In HSE06, eleven vertical levels in amorphous oxides were 0.9 eV from measured absorption, photoemission and detrapping energies (root mean square), which misses our bar of 0.6, though an absorption also has the attraction that these leave out. The error in a change was 1.2 eV, against 2.1 for predicting none. HSE06's thermodynamic levels in two silicate glasses failed against redox potentials in melts: under 80% of pairs were in order, and changes were worse than predicting none. A melt compensates each charge and these cells don't, and the errors follow the defect's charge, by about 1 eV for each unit.", "definitions": "A level is the Fermi level at which two relaxed charges are equal in energy, whatever barrier lies between them. A vertical level keeps the atoms of its first charge, and has no attraction between electron and hole. Each method's edges are its own highest filled and lowest empty levels of the same cell with nothing added. They can be tail states, and they and the film's own traps can lie on the miscoordinated atoms that a fast quench leaves. U is the level at which a charge gains an electron less that at which it loses one. It is given only at sites where every carrier is on or beside the defect, and the spin on the Ir changes in both steps with no bond between anions made or broken, so its mean needn't be the difference of the mean levels. A carrier counts as spread if under about half of it lies in a sphere of 15 atoms' volume. So small a cell can't hold a shallow, hydrogen-like state. A state with no unpaired electron is spin-restricted. Each method has its own state of each charge, which is the lowest that it found, except that one with a spread carrier has to be 0.7 eV lower to count, and one with a carrier trapped elsewhere 0.5 eV. Charges that weren't tried can be lower, as the film itself can trap further carriers. A bond is any contact within 0.45 Å of the covalent radii's sum that no third atom bridges at over 80°. Formation energies have the Fermi level at the method's own valence edge, and exchange atoms with fcc Ir and ω-Zr. They leave out what the glass itself gained, where undoing the defect shows a gain. If the Ir held all the change, its formal valence would be the charge plus 4. An atom's spin or share is that in its Voronoi cell.", "charges_tried": ["+1", "0", "−1", "−2", "−3"], "site": "1 of 6", "place_angstrom": [1.14, 4.1, 4.72], "bonds_of_the_Zr_that_was_there_in_r2scan": "O at 2.02, O at 2.09, O at 2.13, O at 2.17, O at 2.25, O at 2.31, O at 2.37 Å", "the_host_cells_atoms_by_number_of_bonds_in_r2scan": {"O": {"2": 1, "3": 48, "4": 23}, "Zr": {"5": 1, "6": 12, "7": 23}}, "structure_before_relaxing_made_from_the_r2scan_host": {"lattice_angstrom": [[10.781, -0.243, 0.271], [-0.239, 11.402, 0.036], [0.272, 0.034, 10.858]], "positions_angstrom": {"O1": [11.08, 0.84, 10.55], "O2": [0.97, 1.37, 7.25], "O3": [10.12, 6.13, 8.56], "O4": [5.57, 4.63, 1.1], "O5": [1.54, 9.35, 1.35], "O6": [9.0, 8.12, 9.72], "O7": [5.75, 11.24, 7.45], "O8": [2.54, 5.81, 5.42], "O9": [9.94, 6.13, 0.72], "O10": [10.01, 3.56, 1.99], "O11": [0.52, 10.02, 9.43], "O12": [8.1, 4.27, 5.64], "O13": [11.04, 8.69, 3.85], "O14": [5.45, 4.95, 3.89], "O15": [10.36, 9.97, 7.36], "O16": [4.99, 7.62, 0.93], "O17": [-0.52, 7.84, 6.15], "O18": [5.62, 1.86, 1.36], "O19": [8.41, 4.07, 10.84], "O20": [6.07, 11.73, 3.92], "O21": [2.15, 5.17, 8.2], "O22": [10.06, 2.67, 4.63], "O23": [7.68, 6.67, 6.72], "O24": [0.89, 3.88, 10.21], "O25": [4.41, 1.62, 6.08], "O26": [2.54, 5.73, 0.32], "O27": [3.29, 10.88, 4.7], "O28": [9.12, -0.2, 4.6], "O29": [1.23, 0.35, 2.14], "O30": [2.76, -0.11, 10.47], "O31": [3.28, 3.02, 0.6], "O32": [5.83, 7.79, 3.59], "O33": [5.27, 1.02, 9.83], "O34": [-0.43, 5.56, 4.37], "O35": [0.93, 6.89, 2.11], "O36": [8.14, 5.87, 2.97], "O37": [4.39, 6.22, 8.71], "O38": [1.71, 8.08, 8.19], "O39": [9.53, 9.22, 1.45], "O40": [6.79, 6.54, 9.44], "O41": [3.18, 8.34, 5.77], "O42": [7.19, 1.91, 5.92], "O43": [7.02, 2.24, 8.62], "O44": [8.09, 4.61, 8.17], "O45": [1.83, 4.36, 2.76], "O46": [7.95, 9.43, 6.35], "O47": [5.34, 3.95, 9.29], "O48": [3.11, 2.7, 8.68], "O49": [8.62, 0.52, 7.54], "O50": [9.14, 12.41, 2.06], "O51": [3.34, 8.42, 10.37], "O52": [5.46, 3.86, 6.73], "O53": [7.6, 7.27, 0.99], "O54": [1.35, 13.51, 4.16], "O55": [4.26, 8.84, 8.1], "O56": [7.71, 1.47, 0.09], "O57": [8.6, 8.17, 4.15], "O58": [2.2, 3.26, 6.22], "O59": [4.01, -0.4, 2.04], "O60": [6.9, -1.09, 1.78], "O61": [2.76, 11.06, 7.49], "O62": [4.19, 2.66, 3.62], "O63": [8.66, 10.75, 9.94], "O64": [9.89, 2.33, 8.91], "O65": [3.8, 6.16, 2.57], "O66": [6.35, 9.64, 9.93], "O67": [5.17, 6.74, 6.21], "O68": [7.3, 2.79, 3.3], "O69": [0.91, -0.24, 4.74], "O70": [3.38, 8.62, 3.16], "O71": [10.54, 3.9, 6.92], "O72": [5.75, 9.67, 5.21], "Zr73": [6.19, 6.28, 2.16], "Zr74": [4.95, 2.17, 7.93], "Zr75": [7.76, 9.18, 0.33], "Zr76": [7.16, 0.15, 9.12], "Zr77": [3.02, 6.83, 7.28], "Zr78": [8.75, 6.02, 10.06], "Zr79": [9.77, 7.43, 2.54], "Zr80": [0.27, 10.77, 0.55], "Zr81": [10.62, 0.96, 3.77], "Zr82": [2.57, 9.82, 9.11], "Zr83": [2.13, -1.22, 3.24], "Zr84": [5.73, 3.05, 4.8], "Zr85": [5.13, 9.99, 3.16], "Zr86": [10.4, 0.12, 8.64], "Zr87": [6.22, 5.5, 7.68], "Zr88": [3.86, 4.08, 2.33], "Zr89": [1.07, 3.33, 8.03], "Zr90": [9.64, 2.4, 0.26], "Zr91": [5.27, 7.92, 9.79], "Zr92": [7.38, -0.11, 5.74], "Zr93": [3.96, 6.89, 4.46], "Zr94": [7.01, 7.96, 5.35], "Zr95": [8.51, 2.8, 7.26], "Zr96": [2.76, 7.63, 1.37], "Zr97": [10.51, 8.19, 8.39], "Zr98": [3.4, 4.5, 9.7], "Zr99": [0.68, 5.1, 1.08], "Zr100": [4.07, 1.07, 11.47], "Zr101": [4.12, 10.05, 6.43], "Zr102": [8.82, 4.11, 3.72], "Zr103": [6.63, 3.13, 10.69], "Zr104": [2.4, 1.22, 5.74], "Zr105": [7.3, 1.0, 2.21], "Zr106": [9.49, 5.68, 6.56], "Zr107": [9.9, 9.42, 5.4], "Ir108": [1.14, 4.1, 4.72]}}, "gap_in_hse06_ev": 5.28, "gap_in_r2scan_ev": 4.11, "levels": [{"charges": "+1/0", "above_valence_edge_in_hse06_ev": 2.4, "below_conduction_edge_in_hse06_ev": 2.88, "above_valence_edge_in_r2scan_ev": 1.6}, {"charges": "0/−1", "above_valence_edge_in_hse06_ev": 2.2, "below_conduction_edge_in_hse06_ev": 3.08, "above_valence_edge_in_r2scan_ev": 1.63}, {"charges": "−1/−2", "above_valence_edge_in_hse06_ev": 3.1, "below_conduction_edge_in_hse06_ev": 2.18, "above_valence_edge_in_r2scan_ev": 2.4}, {"charges": "−2/−3", "above_valence_edge_in_hse06_ev": 3.89, "below_conduction_edge_in_hse06_ev": 1.39, "above_valence_edge_in_r2scan_ev": 3.07}, {"charges": "+1/−1", "above_valence_edge_in_hse06_ev": 2.3, "below_conduction_edge_in_hse06_ev": 2.98, "above_valence_edge_in_r2scan_ev": 1.61}], "vertical_levels": [{"from_charge": "+1", "to_charge": "0", "above_valence_edge_in_hse06_ev": 3.72, "below_conduction_edge_in_hse06_ev": 1.56}, {"from_charge": "0", "to_charge": "+1", "above_valence_edge_in_hse06_ev": 1.2, "below_conduction_edge_in_hse06_ev": 4.08}, {"from_charge": "0", "to_charge": "−1", "above_valence_edge_in_hse06_ev": 3.82, "below_conduction_edge_in_hse06_ev": 1.46}, {"from_charge": "−1", "to_charge": "0", "above_valence_edge_in_hse06_ev": 1.23, "below_conduction_edge_in_hse06_ev": 4.05}, {"from_charge": "−1", "to_charge": "−2", "above_valence_edge_in_hse06_ev": 4.11, "below_conduction_edge_in_hse06_ev": 1.17}, {"from_charge": "−2", "to_charge": "−1", "above_valence_edge_in_hse06_ev": 2.18, "below_conduction_edge_in_hse06_ev": 3.1}, {"from_charge": "−2", "to_charge": "−3", "above_valence_edge_in_hse06_ev": 4.77, "below_conduction_edge_in_hse06_ev": 0.51}, {"from_charge": "−3", "to_charge": "−2", "above_valence_edge_in_hse06_ev": 3.01, "below_conduction_edge_in_hse06_ev": 2.27}], "u_by_charge_in_hse06_ev": {"0": -0.2, "−1": 0.91, "−2": 0.79}, "states_in_hse06": [{"charge": "+1", "unpaired_electrons": 0, "carriers": "on or beside the defect", "lowest_of_the_charges_tried_at_fermi_levels": "below 2.30 eV", "formation_energy_in_r2scan_ev": 8.96, "correction_included_in_hse06_ev": 0.08, "bonds_of_the_added_Ir": "O at 1.93, O at 1.94, O at 1.97, O at 2.02, O at 2.03, O at 2.13 Å", "other_minima": [{"uncorrected_energy_over_this_in_hse06_ev": 0.31, "unpaired_electrons": 2}, {"uncorrected_energy_over_this_in_hse06_ev": 1.14, "unpaired_electrons": 4}], "unpaired_electrons_tried_in_either_method": [0, 2, 4], "starts": {"HSE06": 3, "r²SCAN": 15}, "largest_force_ev_per_angstrom": 0.012, "relaxed_positions_of_atoms_that_moved_over_0.15_angstrom": {"O45": [1.67, 4.28, 2.89], "O58": [2.12, 3.34, 6.12], "Ir108": [0.92, 3.98, 4.75]}}, {"charge": "0", "unpaired_electrons": 1, "carriers": "on or beside the defect", "formation_energy_in_r2scan_ev": 10.55, "bonds_of_the_added_Ir": "O at 1.90, O at 1.99, O at 2.02, O at 2.10, O at 2.13, O at 2.15 Å", "atoms_with_most_spin": [{"atom": "Ir108", "spin": 0.65}, {"atom": "O58", "spin": 0.15, "from_the_added_atom_angstrom": 1.9, "bonds": "Ir at 1.90, Zr at 2.15, Zr at 2.32 Å"}], "other_minima": [{"uncorrected_energy_over_this_in_hse06_ev": 0.07, "unpaired_electrons": 3}, {"uncorrected_energy_over_this_in_hse06_ev": 0.12, "unpaired_electrons": 1}], "unpaired_electrons_tried_in_either_method": [1, 3, 5], "starts": {"HSE06": 3, "r²SCAN": 19}, "largest_force_ev_per_angstrom": 0.012, "relaxed_positions_of_atoms_that_moved_over_0.15_angstrom": {"O8": [2.42, 5.99, 5.5], "O10": [10.08, 3.45, 2.11], "O14": [5.29, 4.89, 3.9], "O22": [9.39, 2.24, 4.97], "O28": [9.03, -0.41, 4.5], "O34": [-0.39, 5.4, 4.33], "O36": [8.08, 5.68, 2.99], "O42": [6.95, 1.88, 6.01], "O45": [1.88, 4.42, 2.96], "O53": [7.69, 7.39, 1.23], "O54": [0.91, 13.73, 4.38], "O58": [2.4, 3.35, 6.1], "O71": [10.77, 3.95, 6.82], "Zr81": [10.43, 0.96, 3.85], "Zr95": [8.54, 2.72, 7.08], "Zr102": [8.83, 3.97, 3.8], "Ir108": [1.3, 4.27, 4.86]}}, {"charge": "−1", "unpaired_electrons": 2, "carriers": "on or beside the defect", "lowest_of_the_charges_tried_at_fermi_levels": "above 2.30 eV and below 3.10 eV", "formation_energy_in_r2scan_ev": 12.18, "correction_included_in_hse06_ev": 0.05, "bonds_of_the_added_Ir": "O at 1.84, O at 1.92, O at 2.00, O at 2.04 Å", "atoms_with_most_spin": [{"atom": "Ir108", "spin": 1.38}, {"atom": "O58", "spin": 0.27, "from_the_added_atom_angstrom": 1.8, "bonds": "Ir at 1.84, Zr at 2.16, Zr at 2.22 Å"}, {"atom": "O45", "spin": 0.22, "from_the_added_atom_angstrom": 1.9, "bonds": "Ir at 1.92, Zr at 2.12, Zr at 2.17 Å"}], "other_minima": [{"uncorrected_energy_over_this_in_hse06_ev": 0.17, "unpaired_electrons": 0}], "unpaired_electrons_tried_in_either_method": [0, 2, 4], "starts": {"HSE06": 2, "r²SCAN": 18}, "largest_force_ev_per_angstrom": 0.038, "relaxed_positions_of_atoms_that_moved_over_0.15_angstrom": {"O22": [9.7, 2.47, 4.76], "O34": [-0.74, 5.94, 4.13], "O36": [8.0, 5.77, 2.88], "O53": [7.48, 7.27, 0.88], "O62": [4.35, 2.53, 3.48], "O71": [10.39, 3.91, 7.02], "Zr79": [9.84, 7.18, 2.87], "Ir108": [1.99, 4.06, 4.61]}}, {"charge": "−2", "unpaired_electrons": 1, "carriers": "on or beside the defect", "lowest_of_the_charges_tried_at_fermi_levels": "above 3.10 eV and below 3.89 eV", "formation_energy_in_r2scan_ev": 14.58, "correction_included_in_hse06_ev": 0.26, "bonds_of_the_added_Ir": "O at 1.93, O at 1.99, O at 2.00, O at 2.05 Å", "atoms_with_most_spin": [{"atom": "Ir108", "spin": 0.76}], "unpaired_electrons_tried_in_either_method": [1, 3], "starts": {"HSE06": 1, "r²SCAN": 12}, "largest_force_ev_per_angstrom": 0.028, "relaxed_positions_of_atoms_that_moved_over_0.15_angstrom": {"O18": [5.66, 1.8, 1.22], "O22": [9.71, 2.48, 4.74], "O34": [-0.77, 5.97, 4.12], "O36": [7.98, 5.77, 2.88], "O45": [1.8, 4.36, 2.61], "O53": [7.46, 7.27, 0.88], "O62": [4.4, 2.48, 3.45], "O71": [10.38, 3.92, 7.01], "Zr79": [9.83, 7.19, 2.85], "Ir108": [2.05, 4.08, 4.57]}}, {"charge": "−3", "unpaired_electrons": 0, "carriers": "on or beside the defect", "lowest_of_the_charges_tried_at_fermi_levels": "above 3.89 eV", "formation_energy_in_r2scan_ev": 17.65, "correction_included_in_hse06_ev": 0.61, "bonds_of_the_added_Ir": "O at 1.97, O at 2.03, O at 2.06, O at 2.10 Å", "other_minima": [{"uncorrected_energy_over_this_in_hse06_ev": 0.14, "unpaired_electrons": 0}], "unpaired_electrons_tried_in_either_method": [0, 2, 4], "starts": {"HSE06": 2, "r²SCAN": 13}, "largest_force_ev_per_angstrom": 0.028, "relaxed_positions_of_atoms_that_moved_over_0.15_angstrom": {"O8": [2.55, 5.88, 5.58], "O9": [9.88, 6.16, 0.88], "O18": [5.68, 1.78, 1.2], "O22": [9.7, 2.47, 4.75], "O33": [5.21, 0.92, 9.72], "O34": [-0.77, 5.97, 4.12], "O36": [7.96, 5.76, 2.89], "O45": [1.8, 4.36, 2.57], "O53": [7.47, 7.29, 0.9], "O62": [4.43, 2.44, 3.42], "O71": [10.39, 3.93, 7.01], "Zr79": [9.83, 7.17, 2.87], "Zr93": [3.94, 6.73, 4.44], "Ir108": [2.14, 4.08, 4.57]}}]}